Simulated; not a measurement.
{"formula": "La4ZnGa2", "space_group": "R-3m", "property": "magnetic ground state among collinear orders", "method": {"name": "r²SCAN", "program": "dft", "known_error": "On metals with no moment on V to Ni or in an f shell in our tests, it told rightly whether a magnet has a net moment or is an antiferromagnet in 4 of 7, gave moments to 7 of 18 that have no magnetic order, and made weak magnets' moments several times too large. Its competing phases and elements may have used any of our builds. Put on one zero, their energies agreed within 0.13 meV per atom in nine of ten, but about one magnetic run in fifty ended in another state."}, "structure": {"cell": {"a": 5.281, "c": 25.559}, "sites": [["La", "6c", 0, 0, 0.1273], ["La", "6c", 0, 0, 0.3784], ["Zn", "3a", 0, 0, 0], ["Ga", "6c", 0, 0, 0.2513]], "relaxed_in": "r²SCAN", "starting_structure": "a calculated one from the Alexandria database"}, "values": {"magnetic_order": "none", "kind_of_order_is_decided_in_this_method": true, "net_moment_μB_per_formula_unit": 0.0}, "ground_state": {"method": "r²SCAN", "program": "dft", "energy_above_hull_meV_per_atom": 66}, "notes_on_the_results": {"notes": ["No lower state came from starting with parallel or opposed spins. The first, coarse run had moments, which died in the relaxation."]}}